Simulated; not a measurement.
{"formula": "HfOs", "space_group": "Pm-3m", "property": "optical response and colour of a metal", "method": {"name": "r²SCAN", "program": "dft", "known_error": "In our tests on 21 metals, its reflectance near 633 nm missed the measured one by 4 percentage points in the median, but by 19 to 28 in copper, TiN and AuAl₂, and in an earlier test by 38 in VN."}, "notes": ["The spectrum is that of independent particles, without local fields or spin–orbit coupling. The free electrons' damping isn't calculated, but taken as 0.1 eV. The transitions between bands are smeared by 0.1 eV, and their lifetimes, which would smooth peaks and dips, are left out.", "A reflectance is a flat surface's at normal incidence, and the colour is that of its mirror reflection in daylight. They and ε are means over polarisations. The film is free-standing and has that mean ε, and the sunlight is AM1.5G. The sphere is far smaller than the wavelength, and a value for a range is a mean over photon energy.", "The lowest plasmon is taken as the first energy at which ε₁ rises through zero with an ε₂ under 2, or under 5 if that zero is sharp. The strongest peak of energy loss can lie far higher. Over 8 eV ε₁ often grazes zero, so the plasmon can be many eV wide, and another zero could have counted. Its energy hasn't been tested against measurement."], "structure": {"cell": {"a": 3.244}, "sites": [["Hf", "1a", 0, 0, 0], ["Os", "1b", 0.5, 0.5, 0.5]], "relaxed_in": "r²SCAN", "starting_structure": "a measured one from the Crystallography Open Database"}, "values": {"unscreened_plasma_energy_of_free_electrons_eV": 4.0, "lowest_plasmon_eV": 15.65, "interband_onset_eV": null, "reflectance_percent": {"450 nm": 57, "550 nm": 52, "633 nm": 49, "650 nm": 48}, "permittivity_at_633_nm": {"ε1": 23, "ε2": 17}, "interband_ε2": {"0.5 eV": 1.4, "0.75 eV": 2.1, "1 eV": 13, "1.25 eV": 16, "1.5 eV": 15, "2 eV": 17, "3 eV": 26, "5 eV": 14}, "colour_CIELAB": {"L*": 77, "a*": -1, "b*": -5, "C*": 5}, "sunlight_absorbed_by_an_opaque_piece_percent": 50, "daylight_through_a_10_nm_film_percent": 16, "absorption_of_a_small_sphere_in_water_um2_per_um3": {"400 to 700 nm": 6.3, "700 to 1350 nm": 3.1}, "mean_interband_ε2_from_800_to_2500_nm": 9.9}, "ground_state": {"method": "r²SCAN", "program": "dft", "energy_above_hull_meV_per_atom": 0, "magnetic_order": "none"}, "notes_on_the_results": {"notes": ["The mean ε₁ first rises through zero at 0.71 eV, but with an ε₂ of 5.7 that is too damped to count as a plasmon. The lowest zero that is sharp, or has little loss, is the plasmon at 15.65 eV.", "Up to 8 eV, the mean ε₂ of the transitions between bands has local peaks of 32 at 2.6 eV and 13 at 7.1 eV. It is already over 1 at 0.3 eV, the lowest energy that is looked at, so no onset is given. A clear window, in which it stays under 1 just above the plasmon, is looked for only where the plasmon lies under 5 eV.", "Between 0.5 and 5 eV, a small sphere of it in water absorbs with its most prominent peak at 0.68 eV, where its cross-section for each volume is 12 μm² per μm³ and ε is −3.2 + 5.9i. By 5 eV that cross-section has risen further, to 37. The sphere's plasmon needs ε₁ near −3.5 and a small ε₂."]}, "run_times": {"this_property": ["r²SCAN single point with independent-particle optics (2 atoms, 13×13×13 k-mesh, 21 empty bands): 93 s on 4 vCPUs (AMD EPYC)."]}}